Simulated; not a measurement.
{"formula": "K3TlF6", "space_group": "P2_1/c", "property": "orbital make-up of the electronic states", "method": {"name": "r²SCAN, with Löwdin's projections of the states", "program": "our DFT code", "known_error": "In our tests on 61 crystals, our DFT code and VASP agreed within 0.05 eV on a centre and 1 point on a share nine times in ten, but another choice of orbitals often changes a share by 10 to 60% of itself, and typically moves a centre by 0.1 eV, or by 0.3 for an early metal's d and 0.7 for a metal's p."}, "notes": ["Our DFT code projects the states on free atoms' orbitals, made orthogonal by Löwdin's method, and our own script averages over energy, so counts and shares are approximate.", "A shell's centre is the mean energy of the middle 80% of its filled states, over all its element's atoms, and its marks are the means around their 10% and 90% points. Its count includes its share of the bonds, so a formally empty shell has one too.", "What a shell has below the lowest energy that is counted, as in the 2s bands of N, O and F, is left out, so its count can be short.", "Energies are from the valence-band top, and states are counted down to −12 eV, or −17 for K 3p and Tl 6s. A shell may have gaps between its marks, so its centre is a mean and needn't be a level. Weight in a distant band can pull a mark far out, and the centre too.", "The shares of the highest filled and the lowest empty state are means over any states that are degenerate with them. Those within 0.3 eV can differ, since a flatter band nearby can outweigh that state.", "The rest of the states lies in shells that aren't named, such as most elements' outer s, or in no orbital, as between the atoms. At the lowest empty state it is so large that the named shells are a poor description. Most metals' empty p shells aren't projected on, so their neighbours' counts and shares take in part of that weight.", "These states are calculated without spin–orbit coupling, which would split Tl 6p.", "The remaining notes are on the crystal's structure and ground state.", "The gap of a halide in r²SCAN is typically 25 to 35% too narrow, by our tests."], "values": {"filled_shells": {"K 3p": {"electrons_per_atom": 6.0, "centre_eV": -9.55, "lower_mark_eV": -9.7, "upper_mark_eV": -9.3}, "Tl 6s": {"electrons_per_atom": 0.6, "centre_eV": -4.06, "lower_mark_eV": -4.1, "upper_mark_eV": -4.0}, "Tl 6p": {"electrons_per_atom": 0.5, "centre_eV": -1.94, "lower_mark_eV": -3.1, "upper_mark_eV": -1.5}, "F 2p": {"electrons_per_atom": 5.7, "centre_eV": -0.95, "lower_mark_eV": -2.4, "upper_mark_eV": -0.3}}, "shares_within_0.3_eV_of_the_valence_band_top_percent": {"F 2p": 89, "the rest": 11}, "shares_within_0.3_eV_of_the_conduction_band_bottom_percent": {"Tl 6s": 38, "F 2p": 27, "the rest": 35}, "shares_of_the_highest_filled_state_percent": {"F 2p": 89, "the rest": 11}, "shares_of_the_lowest_empty_state_percent": {"Tl 6s": 34, "F 2p": 24, "the rest": 43}}, "structure": {"cell": {"a": 6.263, "b": 6.569, "c": 10.789, "beta": 124.39}, "sites": [["K", "2a", 0, 0, 0], ["K", "4e", 0.2239, 0.0588, 0.7447], ["Tl", "2d", 0.5, 0, 0.5], ["F", "4e", 0.1686, 0.1799, 0.448], ["F", "4e", 0.2523, 0.7306, 0.4252], ["F", "4e", 0.3945, 0.0608, 0.274]], "relaxed_in": "r²SCAN", "starting_structure": "a calculated one from the Open Quantum Materials Database"}, "ground_state": {"method": "r²SCAN", "program": "our DFT code", "energy_above_hull_meV_per_atom": 0, "magnetic_order": "none"}, "notes_on_the_results": {"notes": ["The highest energy at which K 3p holds most of the states is −9.27 eV, and the next band begins 1.10 eV above that."]}, "run_times": {"this_property": ["Our DFT code, r²SCAN single point with density of states (20 atoms, 48 k-points, 567-point k-mesh for the density of states): 49 s on 16 vCPUs (Intel Xeon)."]}}